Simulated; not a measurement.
{"formula": "Cs3CrF7", "space_group": "Pbam", "property": "band gap and magnetic moments under pressure", "method": {"name": "r²SCAN+U (U = 1 eV on Cr), from cells of slightly less and more volume with the shape and atoms relaxed, at 0 K", "program": "dft", "known_error": "In our tests of r²SCAN on nine mostly stiff crystals without moments, the gap's dE/d ln V was on average 1.0 eV from the measured one and its dE/dP 7 meV per GPa, though a soft crystal's error per GPa can be many times that, and those tests say nothing of a magnet's slopes."}, "notes": ["The remaining notes are on the crystal's structure and ground state.", "In our tests on five chlorides and bromides, the gap in r²SCAN with a U was up to 1.5 eV too narrow. We have tested no fluoride, whose gap may be several eV too narrow.", "r²SCAN+U can choose the wrong magnetic order, or give one to a crystal that really has none.", "With a U, an order of the d orbitals can distort a crystal far more than it really does."], "caution": "Some of these results are doubtful; see the notes after them.", "structure": {"cell": {"a": 8.31, "b": 8.39, "c": 6.26}, "sites": [["Cs", "2a", 0, 0, 0], ["Cs", "4h", 0.1902, 0.3091, 0.5], ["Cr", "2c", 0, 0.5, 0], ["F", "2b", 0, 0, 0.5], ["F", "4g", 0.1528, 0.3431, 0], ["F", "8i", 0.1112, 0.6066, 0.208]], "relaxed_in": "r²SCAN+U (U = 1 eV on Cr)", "starting_structure": "a measured one from the Crystallography Open Database"}, "values": {"gap_slope_with_pressure_meV_per_GPa": -35.6, "gap_slope_with_log_volume_eV": 0.91, "least_direct_gap_slope_with_log_volume_eV": 0.9, "log_moment_slope_with_log_volume": 0.03, "hydrostatic_bulk_modulus_GPa": 25.6}, "ground_state": {"method": "r²SCAN+U", "program": "dft", "energy_above_hull_meV_per_atom": 0, "band_gap_eV": 0.98, "magnetic_order": "ferromagnetic", "kind_of_order_is_decided_in_this_method": false}, "notes_on_the_results": {"notes": ["With 2% less and more volume (steps of 0.02 in ln V), and the shape and atoms relaxed, in the same magnetic order, the pressure changes by +0.55 and −0.48 GPa, which is a bulk modulus of 25.6 GPa. Each 1% of volume changes a by 0.43%, b by 0.42% and c by 0.16%.", "The r²SCAN+U gap changes by −18 meV when squeezed and by +19 meV when stretched, so dE/d ln V is 0.91 eV and dE/dP is −35.6 meV per GPa.", "The gap stays direct, so the least direct gap has nearly the same slope.", "The integral of the spin density's size, which is 0.20 μB per atom, changes by −0.05% when squeezed and by +0.06% when stretched, so d ln m/d ln V is 0.03. The net moment doesn't change.", "A slope of under 1 eV in the volume is within the method's error, so even its sign is unsure.", "The remaining notes are on the crystal's structure and ground state.", "The crystal's structure is within 0.1 Å of space group P4/mbm.", "The crystal's relaxation began in space group P4/mbm with 22 atoms in the primitive cell, and didn't keep that symmetry.", "The magnetic order is undecided, since the lowest states are too close to rank with confidence."]}, "run_times": {"this_property": ["r²SCAN+U relaxation in a fixed cell, 6 runs (22 atoms, 96 k-points, spin-polarised): from 28 s (1 step) to 62 s (4 steps) on 16 vCPUs (AMD EPYC), summing to 4.3 min.", "r²SCAN+U single point with band energies, 3 runs (22 atoms, 96 k-points, spin-polarised): from 33 s (bands at 46 k-points) to 42 s (bands at 47 k-points) on 16 vCPUs (AMD EPYC), summing to 1.9 min.", "Together these used 99 vCPU-minutes."]}}